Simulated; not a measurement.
{"material": "amorphous Ta₂O₅", "defect": "Hf in place of Ta", "method": "These results are calculated by density functional theory, in the hybrid HSE06 unless a key names another functional. The film is modelled by 6 periodic cells, with no surface, which were chosen from 8 for a low energy and a wide gap. First the learned potential PET-MAD-S 1.6 quenched them from the melt at about 70 K/ps, with springs to keep hot anions from pairing. r²SCAN then aged each by keeping whichever of over 100 local disturbances lowered it, and r²SCAN+rVV10 relaxed it to zero stress. Plain r²SCAN then relaxed its atoms once more. Each site is a random Ta atom of a cell. The film only relaxes about the defect, and isn't melted or annealed with it, so an impurity that was there during growth may be bonded otherwise. Our plane-wave PAW DFT code relaxed each charge at fixed volume and spin, first in r²SCAN (500 eV) from distorted starts and from the neighbouring charges' structures, and then in HSE06 (450 eV) from the best of those, at Γ. Spin–orbit coupling and zero-point motion are left out. Charged cells have Kumagai and Oba's correction, and vertical levels that of Gake et al., both in our own code, with the film's dielectric constants from perturbation theory in r²SCAN, at Γ in one to three of its cells.", "known_error": "In our tests, mostly on vacancies, H and main-group guests in oxides and nitrides, a site's thermodynamic level in HSE06 moved by 0.05 eV in VASP at the same structures (root mean square), by 0.2 in a cell four times as large, and by 0.2 with 60% more starts, which moved a mean of six sites by 0.1. Most hardly moved, and a few by 1 eV or more. Those starts moved HSE06's vertical levels by 0.4 eV, and formation energies in both HSE06 and r²SCAN by 0.2, apart from two sites in Si₃N₄. Where we compared them, HSE06's gaps of such cells lay from about 1.5 eV under measured ones (SiO₂ and AlN) to about 1 over (Nb₂O₅), so whether a level near an edge is in a real film's gap isn't settled.", "check_against_measurements": "In HSE06, eleven vertical levels in amorphous oxides were 0.9 eV from measured absorption, photoemission and detrapping energies (root mean square), which misses our bar of 0.6, though an absorption also has the attraction that these leave out. The error in a change was 1.2 eV, against 2.1 for predicting none. HSE06's thermodynamic levels in two silicate glasses failed against redox potentials in melts: under 80% of pairs were in order, and changes were worse than predicting none. A melt compensates each charge and these cells don't, and the errors follow the defect's charge, by about 1 eV for each unit.", "definitions": "A level is the Fermi level at which two relaxed charges are equal in energy, whatever barrier lies between them. A vertical level keeps the atoms of its first charge, and has no attraction between electron and hole. Each method's edges are its own highest filled and lowest empty levels of the same cell with nothing added. They can be tail states, and they and the film's own traps can lie on the miscoordinated atoms that a fast quench leaves. U is the level at which a charge gains an electron less that at which it loses one. It is given only at sites where every carrier is on or beside the defect, and the spin on the Hf changes in both steps with no bond between anions made or broken, so its mean needn't be the difference of the mean levels. A carrier counts as spread if under about half of it lies in a sphere of 15 atoms' volume. So small a cell can't hold a shallow, hydrogen-like state. A state with no unpaired electron is spin-restricted. Each method has its own state of each charge, which is the lowest that it found, except that one with a spread carrier has to be 0.7 eV lower to count, and one with a carrier trapped elsewhere 0.5 eV. Charges that weren't tried can be lower, as the film itself can trap further carriers. A bond is any contact within 0.45 Å of the covalent radii's sum that no third atom bridges at over 80°. Formation energies have the Fermi level at the method's own valence edge, and exchange atoms with hcp Hf and bcc Ta. They leave out what the glass itself gained, where undoing the defect shows a gain. If the Hf held all the change, its formal valence would be the charge plus 5. An atom's spin or share is that in its Voronoi cell.", "charges_tried": ["0", "−1", "−2"], "site": "2 of 6", "place_angstrom": [8.78, 6.74, 11.74], "bonds_of_the_Ta_that_was_there_in_r2scan": "O at 1.91, O at 1.95, O at 1.97, O at 2.00, O at 2.01, O at 2.03 Å", "the_host_cells_atoms_by_number_of_bonds_in_r2scan": {"O": {"2": 39, "3": 36}, "Ta": {"5": 3, "6": 19, "7": 7, "8": 1}}, "structure_before_relaxing_made_from_the_r2scan_host": {"lattice_angstrom": [[10.972, 0.326, 0.178], [0.326, 10.692, 0.306], [0.178, 0.302, 11.403]], "positions_angstrom": {"O1": [9.12, 1.11, 5.41], "O2": [6.64, 9.66, 9.04], "O3": [6.94, 6.23, 7.43], "O4": [2.41, 11.3, 6.2], "O5": [-0.69, 6.85, 5.86], "O6": [0.71, 10.57, 8.87], "O7": [4.7, 2.61, 10.35], "O8": [5.0, 7.22, 8.99], "O9": [5.05, 10.96, 4.93], "O10": [4.13, 5.21, 5.41], "O11": [1.78, 2.2, 9.85], "O12": [7.24, 2.14, 0.61], "O13": [6.12, 8.64, 3.87], "O14": [2.3, 6.56, 7.61], "O15": [3.1, 6.68, 10.69], "O16": [1.21, -0.17, 0.06], "O17": [9.2, 5.9, 4.28], "O18": [11.85, 8.94, 10.78], "O19": [10.72, 2.73, 11.84], "O20": [6.11, 3.66, 3.48], "O21": [3.36, 7.73, 4.37], "O22": [10.75, 1.38, 3.61], "O23": [0.74, 7.41, 3.54], "O24": [1.09, 4.45, 0.43], "O25": [10.9, 8.22, 8.24], "O26": [6.83, 5.93, 4.72], "O27": [7.34, 10.65, 6.46], "O28": [9.76, 2.86, 9.66], "O29": [2.49, 4.42, 9.53], "O30": [5.36, 8.13, 11.57], "O31": [5.08, 6.54, 2.51], "O32": [4.83, 9.87, 7.11], "O33": [9.37, 0.71, 1.64], "O34": [8.5, 4.32, 6.14], "O35": [7.92, 8.31, 6.05], "O36": [9.06, 9.84, 4.25], "O37": [0.17, 4.16, 8.31], "O38": [1.68, 2.04, 1.8], "O39": [10.62, 2.53, 6.91], "O40": [9.73, 5.13, 11.0], "O41": [7.64, 4.14, 8.94], "O42": [5.32, 7.67, 6.09], "O43": [-1.21, 10.54, 10.7], "O44": [2.3, 7.06, 1.43], "O45": [9.37, 5.84, 7.84], "O46": [1.03, 5.11, 5.94], "O47": [9.27, 8.24, 10.52], "O48": [0.05, 4.51, 2.79], "O49": [8.17, 2.11, 7.61], "O50": [3.13, 0.96, 8.37], "O51": [4.05, 9.06, 2.14], "O52": [7.53, 6.54, 10.31], "O53": [1.52, 9.93, 2.88], "O54": [2.13, 5.14, 3.78], "O55": [3.35, 3.11, 3.4], "O56": [2.87, 3.1, 7.06], "O57": [10.34, 6.9, 1.13], "O58": [4.72, 1.64, 1.7], "O59": [1.23, 2.74, 4.7], "O60": [5.44, 5.37, 10.97], "O61": [3.26, 9.29, 9.56], "O62": [6.61, 10.23, 1.36], "O63": [3.38, 4.55, 1.39], "O64": [5.05, 10.72, 10.9], "O65": [4.38, 2.5, 5.35], "O66": [4.72, 4.62, 8.47], "O67": [7.19, 1.25, 9.94], "O68": [7.52, 7.62, 1.45], "O69": [7.94, 5.13, 1.75], "O70": [11.21, 10.17, 6.13], "O71": [0.66, 6.06, 9.71], "O72": [6.82, 1.14, 3.43], "O73": [8.72, 3.01, 3.49], "O74": [9.09, 10.19, 8.16], "O75": [5.35, 1.66, 7.69], "Ta76": [2.46, 8.34, 2.86], "Ta77": [4.45, 6.31, 12.17], "Ta78": [7.82, 4.61, 3.48], "Ta79": [5.12, 9.08, 9.89], "Ta80": [0.24, 5.82, 4.24], "Ta81": [0.33, 6.09, 7.58], "Ta82": [2.77, 3.79, 5.21], "Ta83": [5.98, 8.61, 1.94], "Ta84": [0.95, 6.64, -0.04], "Ta85": [8.39, 6.34, 6.15], "Ta86": [1.78, 3.88, 2.24], "Ta87": [0.42, 0.71, 1.55], "Ta88": [5.6, 1.16, 0.05], "Ta89": [11.29, 4.23, 10.46], "Ta90": [8.83, 1.56, -0.27], "Ta91": [9.37, 9.85, 6.15], "Ta92": [8.68, 1.03, 3.46], "Ta93": [0.26, 1.14, 5.36], "Ta94": [10.26, 9.46, 9.58], "Ta95": [5.11, 2.06, 3.51], "Ta96": [3.45, 2.87, 8.94], "Ta97": [7.32, 11.47, 8.37], "Ta98": [3.45, 6.04, 8.92], "Ta99": [6.5, 5.53, 9.11], "Ta100": [6.09, 9.38, 5.7], "Ta101": [3.84, 0.93, 6.44], "Ta102": [4.97, 6.63, 4.59], "Ta103": [2.15, 10.82, 9.91], "Ta104": [9.28, 3.69, 7.79], "Hf105": [8.78, 6.74, 11.74]}}, "gap_in_hse06_ev": 4.84, "gap_in_r2scan_ev": 3.73, "levels": [{"charges": "0/−1", "above_valence_edge_in_hse06_ev": 1.04, "below_conduction_edge_in_hse06_ev": 3.8, "above_valence_edge_in_r2scan_ev": 0.4, "notes_on_hse06": ["Here the spin changes on the atoms beside the Hf, and hardly on the Hf itself."]}, {"charges": "−1/−2", "above_valence_edge_in_hse06_ev": 4.57, "below_conduction_edge_in_hse06_ev": 0.27, "above_valence_edge_in_r2scan_ev": 3.75, "notes_on_hse06": ["Here a carrier lies mainly on the film's atoms beyond the defect's first neighbours at charge −2, in a trap that the film has anyway or that the defect made."]}], "vertical_levels": [{"from_charge": "0", "to_charge": "−1", "above_valence_edge_in_hse06_ev": 2.76, "below_conduction_edge_in_hse06_ev": 2.08}], "states_in_hse06": [{"charge": "0", "unpaired_electrons": 1, "carriers": "on or beside the defect", "lowest_of_the_charges_tried_at_fermi_levels": "below 1.04 eV", "formation_energy_in_r2scan_ev": 0.73, "bonds_of_the_added_Hf": "O at 2.01, O at 2.02, O at 2.07, O at 2.08, O at 2.10, O at 2.14 Å", "atoms_with_most_spin": [{"atom": "O52", "spin": 0.73, "from_the_added_atom_angstrom": 2.1, "bonds": "Ta at 1.98, Hf at 2.14 Å"}, {"atom": "O60", "spin": 0.2, "from_the_added_atom_angstrom": 3.5, "bonds": "Ta at 1.84, Ta at 2.16 Å"}], "other_minima": [{"uncorrected_energy_over_this_in_hse06_ev": 0.21, "unpaired_electrons": 1}], "unpaired_electrons_tried_in_either_method": [1], "starts": {"HSE06": 3, "r²SCAN": 8}, "largest_force_ev_per_angstrom": 0.035, "relaxed_positions_of_atoms_that_moved_over_0.15_angstrom": {"O40": [9.89, 5.2, 10.89], "O52": [7.34, 6.7, 10.31], "O60": [5.73, 5.43, 11.08], "O71": [1.04, 6.18, 9.58], "Ta98": [3.26, 6.03, 8.95], "Ta99": [6.38, 5.54, 9.02]}}, {"charge": "−1", "unpaired_electrons": 0, "lowest_of_the_charges_tried_at_fermi_levels": "above 1.04 eV and below 4.57 eV", "formation_energy_in_r2scan_ev": 1.13, "correction_included_in_hse06_ev": -0.01, "bonds_of_the_added_Hf": "O at 2.00, O at 2.04, O at 2.05, O at 2.08, O at 2.10, O at 2.10 Å", "unpaired_electrons_tried_in_either_method": [0], "starts": {"HSE06": 2, "r²SCAN": 8}, "largest_force_ev_per_angstrom": 0.024}, {"charge": "−2", "unpaired_electrons": 1, "carriers": "some trapped elsewhere in the film", "lowest_of_the_charges_tried_at_fermi_levels": "above 4.57 eV", "formation_energy_in_r2scan_ev": 4.87, "correction_included_in_hse06_ev": 0.04, "bonds_of_the_added_Hf": "O at 2.00, O at 2.04, O at 2.05, O at 2.08, O at 2.09, O at 2.11 Å", "atoms_with_most_spin": [{"atom": "Ta82", "spin": 0.48, "from_the_added_atom_angstrom": 7.6, "bonds": "O at 1.98, O at 2.01, O at 2.02, O at 2.05, O at 2.08, O at 2.16, O at 2.26 Å"}, {"atom": "Ta101", "spin": 0.1, "from_the_added_atom_angstrom": 8.5, "bonds": "O at 1.88, O at 1.95, O at 1.98, O at 2.08, O at 2.11, O at 2.15, O at 2.26 Å"}], "other_minima": [{"uncorrected_energy_over_this_in_hse06_ev": 0.19, "unpaired_electrons": 1}], "unpaired_electrons_tried_in_either_method": [1], "starts": {"HSE06": 2, "r²SCAN": 7}, "largest_force_ev_per_angstrom": 0.027, "relaxed_positions_of_atoms_that_moved_over_0.15_angstrom": {"O65": [4.57, 2.6, 5.41], "Ta101": [3.78, 1.06, 6.38]}}]}